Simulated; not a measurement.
{"formula": "Ta4CoCu", "space_group": "P4/mcc", "property": "optical response and colour of a metal", "method": {"name": "r²SCAN", "program": "dft", "known_error": "In our tests on 21 metals, its reflectance near 633 nm missed the measured one by 4 percentage points in the median, but by 19 to 28 in copper, TiN and AuAl₂, and in an earlier test by 38 in VN."}, "notes": ["The spectrum is that of independent particles, without local fields or spin–orbit coupling. The free electrons' damping isn't calculated, but taken as 0.1 eV. The transitions between bands are smeared by 0.1 eV, and their lifetimes, which would smooth peaks and dips, are left out.", "A reflectance is a flat surface's at normal incidence, and the colour is that of its mirror reflection in daylight. They and ε are means over polarisations. The film is free-standing and has that mean ε, and the sunlight is AM1.5G. The sphere is far smaller than the wavelength, and a value for a range is a mean over photon energy.", "The lowest plasmon is taken as the first energy at which ε₁ rises through zero with an ε₂ under 2, or under 5 if that zero is sharp. The strongest peak of energy loss can lie far higher. Over 8 eV ε₁ often grazes zero, so the plasmon can be many eV wide, and another zero could have counted. Its energy hasn't been tested against measurement.", "The remaining notes are on the crystal's structure and ground state.", "r²SCAN puts the magnetic metals Cr, Fe and Co too low in energy beside many of their compounds, so one that has been made can seem unstable, most of all where that element is among its competing phases."], "structure": {"cell": {"a": 6.188, "c": 4.907}, "sites": [["Ta", "8m", 0.1515, 0.3338, 0], ["Co", "2a", 0, 0, 0.25], ["Cu", "2c", 0.5, 0.5, 0.25]], "relaxed_in": "r²SCAN", "starting_structure": "a calculated one from the Alexandria database"}, "values": {"unscreened_plasma_energy_of_free_electrons_eV": 3.29, "least_unscreened_plasma_energy_over_polarisations_eV": 3.08, "polarisation_of_plasmon_and_onset": "along c", "lowest_plasmon_eV": 8.84, "interband_onset_eV": null, "reflectance_percent": {"450 nm": 54, "550 nm": 57, "633 nm": 56, "650 nm": 57}, "permittivity_at_633_nm": {"ε1": 0.46, "ε2": 23}, "interband_ε2": {"0.5 eV": 77, "0.75 eV": 54, "1 eV": 40, "1.25 eV": 35, "1.5 eV": 32, "2 eV": 23, "3 eV": 16, "5 eV": 13}, "colour_CIELAB": {"L*": 80, "a*": -3, "b*": 2, "C*": 4}, "sunlight_absorbed_by_an_opaque_piece_percent": 40, "daylight_through_a_10_nm_film_percent": 18, "width_of_hyperbolic_range_eV": 0.0, "absorption_of_a_small_sphere_in_water_um2_per_um3": {"400 to 700 nm": 13, "700 to 1350 nm": 4.3}, "mean_interband_ε2_from_800_to_2500_nm": 45}, "ground_state": {"method": "r²SCAN", "program": "dft", "energy_above_hull_meV_per_atom": 17, "magnetic_order": "none"}, "notes_on_the_results": {"notes": ["The free electrons' plasma energy is 3.29 eV (3.1 across c and 3.7 along c). The plasmon is given for light polarised along c, where the crystal conducts best. That polarisation's ε₁ first rises through zero at 1.07 eV, but with an ε₂ of 39 that is too damped to count as a plasmon. The lowest zero that is sharp, or has little loss, is the plasmon at 8.84 eV.", "For light polarised along c, the ε₂ of the transitions between bands is already over 1 at 0.3 eV, the lowest energy that is looked at, so no onset is given. A clear window, in which it stays under 1 just above the plasmon, is looked for only where the plasmon lies under 5 eV.", "At 633 nm, by axis, ε is 0.77 + 23i across c and −0.15 + 23i along c.", "The absorption of a small sphere of it in water has no strong, clear peak between 0.5 and 5 eV, but rises to 40 μm² per μm³ by 5 eV. The sphere's plasmon needs ε₁ near −3.5 and a small ε₂.", "From 1.34 eV to 1.66 eV, ε₁ is negative for one polarisation and positive for another, and that is the widest of several such stretches. But to count as hyperbolic it has to be larger in size than ε₂ in both, and no such range is 0.05 eV wide. Within that stretch it comes nearest at 1.60 eV, where ε is −2.0 + 29i across c and 4.3 + 35i along c."]}, "run_times": {"this_property": ["r²SCAN single point with independent-particle optics (12 atoms, 300 k-points, 150-point k-mesh for the optics, 197 bands, k·p interpolation between the k-points): 1.9 min on 4 vCPUs (AMD EPYC)."]}}